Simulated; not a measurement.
{"material": "amorphous Ge₁₆Te₈₄", "family": "selector and phase-change alloys", "design": {"base": "Te", "second": "Ge", "second_percent": 16, "third": null, "third_percent": 0, "fourth": null, "fourth_percent": 0}, "nominal_atomic_percent": {"Ge": 16.0, "Te": 84.0}, "method": "One cell of this glass, which learned potentials quenched from the melt and DFT then relaxed. One cell's values scatter about the glass's. The melts were cooled under a load, which was chosen to bring six trial glasses near their measured densities. So fast a quench leaves more disorder than a real glass has, and the composition may really crystallise or unmix. VASP then calculated the cells in r²SCAN+rVV10 at one k-point, without spin. A cell counts as relaxed if no force is over 0.15 eV/Å. A learned potential proposes how the ions follow a strain or a field, and directions in which it slides are pinned. That can leave one cell's modulus a fifth too high. The moduli are Voigt's averages, an upper bound. Neighbours are counted within 0.4 Å of the sum of their covalent radii but not across four-membered rings, and their means are over the atoms. The mean bond length averages each kind of bond's median. The formation energy is from the elements' crystals and molecules, whose runs had their own cutoff and k-meshes, with no correction. The electrons' responses are plain r²SCAN's. The spectrum is of independent electrons on a finer mesh, with the empty bands raised by HSE06's shift. Tauc's line is fitted where α is 100,000 to 400,000 per cm. The index is at 1550 nm, from that spectrum alone. The index leaves out the defects' absorption, below the Tauc gap or under 0.25 eV in r²SCAN. A nearly gapless cell's index can be a fifth from the others'.", "check_against_measurements": {"summary": "Against measurements on chalcogenide films and glasses, this method's mean error, and its root-mean-square error in a change, were: density 3% low and 4% (32 cases, and 1 with no value); Young's modulus 14% low and 20% (32 cases); index 7% high and 11% (18 cases); dielectric constant κ 4% high and 24% (8 cases, and 2 with no value); Tauc gap 22% low and 29% (27 cases). Over amorphous materials of all sorts, they were 1% high and 2% for 50 bond lengths, and 1% high and 13% for 53 coordination numbers. Between like materials the Tauc gap did no better than predicting no change. There were too few cases to judge dielectric constant κ. No formation energy or thermal conductivity was compared.", "properties": {"density": {"bar": "met", "least_change_taken_as_resolved": "10%"}, "Young's modulus": {"bar": "missed, with an error in a change of 20%, against a bar of 13% and 44% for predicting no change", "least_change_taken_as_resolved": "22%"}, "refractive index": {"bar": "missed, with an error in a change of 11%, against a bar of 3.5% and 22% for predicting no change", "least_change_taken_as_resolved": "13%"}, "mean bond length": {"bar": "missed, with an error in a change of 2.7% among films, against a bar of 2% and 22% for predicting no change", "least_change_taken_as_resolved": "4%"}, "mean coordination number": {"bar": "missed, with an error in a change of 13% (15% among films), against a bar of 10% and 69% for predicting no change", "least_change_taken_as_resolved": "17%"}}, "failed": {"Tauc gap, between like materials": "an error in a change of 29%, against a bar of 9% and 24% for predicting no change"}}, "atoms_in_the_cell": {"Ge": 16, "Te": 84}, "density_g_per_cm3": 5.601, "youngs_modulus_gpa": 21.646, "mean_coordination": 2.5, "mean_bond_length_angstrom": 2.738, "formation_energy_ev_per_atom": 0.078, "refractive_index": 4.471, "tauc_gap_ev": 0.585, "bulk_modulus_gpa": 17.47, "shear_modulus_gpa": 8.367, "hse06_gap_between_levels_at_gamma_ev": 0.292, "failures": ["It gave no response to a field. Its gap in r²SCAN is under 0.25 eV, which is too narrow for a finite field."], "structure_from_the_learned_potential": {"cubic_cell_side_angstrom": 15.121, "positions_angstrom": {"Ge": [[3.962, 1.799, 12.572], [13.64, 4.572, 9.376], [14.779, 4.654, 5.612], [3.694, 13.55, 6.506], [10.394, 6.73, 9.417], [1.761, 8.034, 3.433], [1.974, 14.924, 10.599], [6.904, 12.375, 8.299], [11.022, 10.306, 10.391], [7.778, 1.803, 12.38], [12.505, 14.391, 6.389], [10.163, 1.857, 0.245], [2.15, 8.593, 11.69], [13.318, 11.974, 13.097], [2.16, 9.895, 0.812], [0.841, 6.1, 14.992]], "Te": [[0.516, 10.202, 2.797], [13.631, 12.238, 0.57], [0.638, 11.967, 12.089], [4.84, 14.547, 13.219], [13.823, 3.082, 0.968], [4.19, 5.169, 7.379], [10.11, 12.243, 0.598], [5.854, 3.475, 13.1], [14.407, 1.351, 3.624], [0.53, 3.812, 7.873], [7.309, 5.704, 5.133], [7.547, 6.914, 12.871], [3.991, 13.246, 10.856], [12.324, 8.251, 1.464], [1.884, 2.344, 14.062], [3.856, 8.182, 1.865], [3.919, 2.086, 4.894], [12.025, 11.692, 6.538], [10.051, 4.234, 14.347], [8.639, 9.32, 5.837], [1.434, 6.027, 11.216], [9.581, 2.39, 2.742], [15.12, 6.202, 2.449], [4.407, 6.092, 10.052], [12.58, 0.977, 14.872], [0.617, 15.074, 12.807], [1.938, 7.738, 5.981], [12.613, 3.531, 4.725], [7.089, 5.216, 10.266], [2.797, 11.858, 8.318], [9.124, 10.542, 13.789], [2.148, 0.569, 6.579], [11.253, 6.106, 5.238], [6.464, 14.821, 3.422], [9.443, 14.842, 3.359], [14.22, 7.224, 5.754], [3.081, 1.404, 2.283], [8.824, 12.039, 6.509], [7.196, 5.057, 1.112], [0.489, 13.183, 5.158], [5.632, 1.162, 1.202], [3.386, 12.306, 4.23], [10.454, 6.546, 2.58], [13.104, 1.05, 9.08], [9.879, 0.121, 6.789], [8.028, 7.009, 8.358], [12.146, 10.083, 3.558], [13.706, 2.719, 11.219], [9.563, 10.846, 2.963], [14.138, 6.994, 10.219], [0.586, 13.959, 8.649], [12.165, 9.619, 12.688], [7.963, 7.663, 0.501], [12.504, 14.412, 3.679], [0.695, 8.628, 14.078], [12.035, 12.589, 9.713], [3.135, 4.895, 15.01], [7.108, 0.696, 10.165], [1.553, 4.16, 3.819], [5.325, 10.359, 8.215], [10.503, 6.832, 11.983], [3.076, 2.105, 10.143], [7.887, 3.244, 6.159], [4.695, 7.372, 13.337], [0.878, 13.634, 1.11], [11.609, 13.716, 12.235], [6.12, 11.772, 3.535], [2.965, 12.232, 15.075], [4.929, 10.107, 12.678], [6.048, 14.491, 7.053], [11.786, 8.704, 8.469], [8.401, 0.185, 14.354], [5.554, 2.839, 7.769], [5.391, 5.186, 3.189], [9.931, 3.146, 11.785], [13.769, 5.129, 13.993], [0.243, 9.935, 10.219], [14.712, 10.864, 6.293], [6.488, 11.203, 14.662], [7.869, 12.856, 10.681], [8.419, 10.051, 10.509], [6.262, 9.037, 4.387], [10.273, 0.826, 9.51], [11.277, 4.56, 8.269]]}}, "structure_relaxed_by_dft": {"cubic_cell_side_angstrom": 15.215, "positions_angstrom": {"Ge": [[4.024, 1.793, 12.468], [13.626, 4.65, 9.411], [14.845, 4.723, 5.63], [3.667, 13.344, 6.471], [10.335, 6.832, 9.489], [1.825, 8.178, 3.487], [2.022, 14.898, 10.567], [7.008, 12.422, 8.275], [11.173, 10.342, 10.654], [7.917, 1.814, 12.428], [12.383, 14.564, 6.605], [10.337, 1.935, 0.227], [2.135, 8.623, 11.768], [13.527, 11.998, 13.351], [2.277, 10.111, 0.813], [0.953, 6.208, 15.104]], "Te": [[0.336, 10.258, 2.653], [13.859, 12.465, 0.71], [0.672, 11.992, 12.195], [4.944, 14.656, 13.15], [13.989, 3.139, 1.03], [4.059, 5.023, 7.499], [10.075, 12.421, 0.737], [5.929, 3.437, 13.148], [14.477, 1.433, 3.799], [0.386, 3.784, 7.903], [7.115, 5.817, 5.248], [7.462, 7.102, 13.029], [4.033, 13.211, 10.858], [12.501, 8.353, 1.557], [1.895, 2.349, 13.873], [3.938, 8.392, 1.96], [3.557, 1.693, 4.7], [11.975, 11.827, 6.6], [10.285, 4.282, 14.321], [8.787, 9.391, 5.94], [1.423, 6.06, 11.329], [9.639, 2.485, 2.704], [0.174, 6.278, 2.479], [4.43, 5.973, 10.203], [12.773, 1.014, 15.042], [0.633, 15.178, 12.78], [1.937, 7.817, 6.033], [12.642, 3.683, 4.715], [7.144, 5.247, 10.306], [2.891, 11.675, 8.366], [9.226, 10.653, 13.935], [1.689, 15.144, 6.402], [11.268, 6.236, 5.221], [6.5, 14.993, 3.415], [9.477, 15.071, 3.454], [14.354, 7.335, 5.801], [3.098, 1.444, 1.938], [8.894, 12.15, 6.428], [7.222, 5.198, 1.167], [0.585, 12.672, 4.562], [5.765, 1.05, 1.033], [3.647, 12.155, 4.122], [10.594, 6.624, 2.514], [13.159, 1.086, 9.098], [9.793, 0.213, 6.898], [7.944, 7.173, 8.43], [12.235, 10.093, 3.76], [13.775, 2.788, 11.249], [9.698, 10.897, 3.001], [14.204, 7.035, 10.308], [0.538, 13.709, 8.744], [12.28, 9.666, 12.972], [7.766, 7.866, 0.526], [12.572, 14.6, 3.911], [0.75, 8.764, 14.238], [12.134, 12.621, 9.882], [3.294, 5.031, 14.951], [7.166, 0.718, 10.209], [1.618, 4.115, 3.908], [5.487, 10.336, 8.246], [10.363, 7.007, 12.095], [3.111, 1.992, 10.013], [7.883, 3.372, 6.132], [4.515, 7.378, 13.405], [0.996, 14.021, 1.204], [11.836, 13.749, 12.416], [6.399, 11.941, 3.64], [2.991, 12.487, 15.159], [4.848, 10.34, 13.083], [5.945, 14.483, 7.056], [11.879, 8.755, 8.675], [8.583, 0.221, 14.424], [5.474, 2.732, 7.584], [5.341, 5.265, 3.154], [10.118, 3.075, 11.777], [13.909, 5.229, 14.198], [0.137, 9.93, 10.359], [14.789, 11.227, 6.646], [6.638, 11.291, 14.897], [8.008, 12.956, 10.637], [8.542, 10.126, 10.787], [6.497, 9.116, 4.335], [10.328, 0.67, 9.651], [11.251, 4.701, 8.253]]}}, "run_times": ["melt and quench on a learned NEP in LAMMPS, and an anneal on PET-MAD-S 1.6, 6 runs (100 atoms): 954 to 1,397 s each on 4 vCPUs (AMD EPYC).", "r²SCAN+rVV10 relaxation in VASP, 6 runs (100 atoms): 1,160 to 2,448 s each on 16 vCPUs (AMD EPYC, Intel Xeon).", "a step, with no result, 4 runs: 93 to 206 s each on 16 vCPUs (AMD EPYC, Intel Xeon).", "r²SCAN+rVV10 elastic constants in VASP, 6 runs (100 atoms): 974 to 2,295 s each on 16 vCPUs (AMD EPYC, Intel Xeon).", "HSE06 levels in VASP, 4 runs (100 atoms): 259 to 771 s each on 16 vCPUs (AMD EPYC).", "r²SCAN optical spectrum in VASP, 4 runs (100 atoms): 597 to 885 s each on 16 vCPUs (AMD EPYC, Intel Xeon)."]}